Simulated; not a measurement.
{"formula": "CeMgRuRh", "space_group": "Pmmm", "property": "Mössbauer parameters", "of": {"nucleus": "99Ru"}, "method": {"name": "r²SCAN", "program": "dft", "known_error": "In our tests its isomer shifts missed 11 measured ones by 0.06 mm/s on average, of a range of 1.9."}, "notes": ["The parameters are for atoms at rest. Velocities are for the γ ray of 89.4 keV. The coupling is eQVzz, for the excited level's tabulated quadrupole moment Q of +231 mb (Stone, IAEA, INDC(NDS)-0833, 2021).", "The isomer shift is against Ru metal, from the density at the nucleus by a straight line that is fitted to the measured shifts of 11 sites. Four of those are complex ions, which we calculated in salts of our own choice. We haven't compared this nucleus's calculated couplings with measured ones.", "Spin–orbit coupling is left out, which can move the gradients at and beside Ce. In our tests it moved some heavy elements' by next to nothing, and Bi's in Bi₂Se₃ by over half.", "The remaining notes are on the crystal's structure and ground state.", "r²SCAN leaves the 4f electron of trivalent Ce at the Fermi level, which can make an insulator a metal. A partly filled 4f shell has several states in r²SCAN, and a calculation can end in one that is up to 0.1 eV per atom above the lowest."], "structure": {"cell": {"a": 3.5, "b": 4.319, "c": 4.599}, "sites": [["Ce", "1a", 0, 0, 0], ["Mg", "1g", 0, 0.5, 0.5], ["Ru", "1f", 0.5, 0.5, 0], ["Rh", "1d", 0.5, 0, 0.5]], "relaxed_in": "r²SCAN", "starting_structure": "a calculated one from the Alexandria database"}, "values": {"sites": {"Ru": {"isomer_shift_mm_per_s": -0.34, "quadrupole_coupling_mm_per_s": -0.89, "Vzz_1e21_V_per_m2": -11.5, "asymmetry": 0.47, "Vzz_axis": "along c"}}}, "ground_state": {"method": "r²SCAN", "program": "dft", "energy_above_hull_meV_per_atom": 35, "magnetic_order": "none"}, "notes_on_the_results": {"notes": ["By Löwdin's projections, Ru's d orbitals hold 7.59 electrons, and dxy + dx²−y² − (dxz + dyz)/2 − dz² is −0.11, with z along the axis of Vzz. These counts move charge from anions to cations, so they compare only between sites with like neighbours, and to about 0.03 electron. A positive imbalance makes Vzz more positive, but uneven p orbitals, which aren't counted, often outweigh it."]}, "run_times": {"this_property": ["r²SCAN single point with electric field gradients, 2 runs (4 atoms): 35 s (5,712 k-points) and 2.0 min (14,076 k-points) on 16 vCPUs (Intel Xeon).", "r²SCAN single point (4 atoms, 3,080 k-points): 33 s on 4 vCPUs (AMD EPYC).", "Together these used 44 vCPU-minutes."]}}